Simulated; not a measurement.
{"formula": "HfNb3", "space_group": "Immm", "property": "Bader charges", "method": {"name": "r²SCAN, with Bader's analysis of the density", "program": "our DFT code", "known_error": "In our tests on over 100 crystals, our DFT code's and VASP's mean charges of an element differed by 0.01 e in the median, and by about 0.3 e at most, in perchlorates, where our DFT code's match a calculation with all the electrons."}, "notes": ["Sites are numbered by element in the order of the structure's list, and are given only where an element's atoms differ by 0.05 e or more.", "A Bader charge is not an oxidation state: in a salt it's usually smaller, and in an alloy it also counts how the atoms share the space.", "Our own script averages the atoms' charges, and gives any maximum of the density on a bond between two like atoms of a non-metal or metalloid to those atoms.", "Electrons between the atoms, as in an electride, count as an atom's unless the density has a maximum there.", "The values leave out spin–orbit coupling."], "values": {"mean_charges_e": {"Hf": 0.71, "Nb": -0.24}, "charges_of_unlike_sites_e": {"Nb1": -0.35, "Nb2": -0.18}, "mean_basin_volumes_Å3": {"Hf": 17.0, "Nb": 19.6}}, "structure": {"cell": {"a": 3.356, "b": 4.861, "c": 9.3}, "sites": [["Hf", "2a", 0, 0, 0], ["Nb", "2c", 0.5, 0.5, 0], ["Nb", "4j", 0.5, 0, 0.2638]], "relaxed_in": "r²SCAN", "starting_structure": "a calculated one, made by putting other elements into a structure from the Materials Project or the Crystallography Open Database and relaxing it with the learned potential PET-OMat"}, "ground_state": {"method": "r²SCAN", "program": "our DFT code", "energy_above_hull_meV_per_atom": 45, "magnetic_order": "none"}, "run_times": {"this_property": ["Our DFT code, r²SCAN single point with Bader charges (4 atoms, 2,880 k-points): 31 s on 4 vCPUs (AMD EPYC)."]}}